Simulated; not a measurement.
{"formula": "GaAl4Sb5", "space_group": "Imm2", "property": "surface energy and band edges", "of": {"face": "(1 1 0)", "terminations": ["Ga, with Sb at 0.42 Å beneath it as cut", "Sb, with Al at 0.43 Å, Sb at 0.86 Å, Al at 1.28 Å, Sb at 1.71 Å, Al at 2.13 Å, Sb at 2.56 Å and Al at 2.99 Å beneath it as cut"]}, "method": {"name": "r²SCAN+rVV10 on a slab, with HSE06 for the band edges that are marked so", "program": "dft", "known_error": "We haven't tested such a face's values against measurement."}, "notes": ["The surface stress is rough: in our test on one face of a metal, it went from 0.8 to 1.9 N/m with the mesh and the thickness.", "The cut breaks 5.9 Al–Sb (2.66 Å) and 2.9 Ga–Sb (2.65 Å) bonds per nm², for the two new faces together.", "The slab's two sides differ, so its energy and stress are their means, and any pair of numbers is in the order of the terminations.", "The slab is bare and stoichiometric. A learned potential (PET-OMat) chose its cut and starting positions, from which r²SCAN+rVV10 relaxed it, with its middle held. A reconstruction may have been missed.", "The remaining notes are on the crystal's structure and ground state.", "The gap in r²SCAN+rVV10 is typically 20 to 30% too narrow, by our tests.", "With spin–orbit coupling a gap in r²SCAN+rVV10 is usually too narrow, so it needn't be nearer the real one than the gap without."], "caution": "Some of these results are doubtful; see the notes after them.", "values": {"mean_surface_energy_J_per_m2": 0.92, "ionisation_energy_eV": null, "electron_affinity_eV": null, "mean_tensile_surface_stress_averaged_over_directions_N_per_m": 1.4, "outer_atoms_move_out_from_slab_middle_A": [{"Ga": -0.97}, {"Sb": -0.16}]}, "structure": {"cell": {"a": 4.35, "b": 21.729, "c": 6.142}, "sites": [["Ga", "2a", 0, 0, 0], ["Al", "4d", 0, 0.1996, 0.0005], ["Al", "4d", 0, 0.4004, 0.0001], ["Sb", "2b", 0, 0.5, 0.7476], ["Sb", "4d", 0, 0.0994, 0.7503], ["Sb", "4d", 0, 0.2999, 0.7506]], "relaxed_in": "r²SCAN+rVV10", "starting_structure": "a calculated one from the Materials Project", "slab": {"atoms": 50, "thickness_A": 21.3, "surface_cell": {"a": 6.14, "b": 11.5, "gamma": 105.5}}}, "ground_state": {"method": "r²SCAN+rVV10", "program": "dft", "energy_above_hull_meV_per_atom": 1, "magnetic_order": "none"}, "notes_on_the_results": {"notes": ["Once relaxed, the slab seems to have an electric field inside, which tilts its levels from one face to the other. So its levels are unreliable, and aren't given as values.", "Relaxing forms new Ga–Al bonds of 2.76 Å.", "It moves Ga atoms by up to 1.6 Å, so the values are of a face that has rearranged, and may no longer end as it was cut.", "The slab has no gap, because its faces have states of their own or charge passes between them. Moments or a larger reconstruction could open a gap and lower the energy.", "The values leave out spin–orbit coupling, which takes the crystal's gap from 1.28 to 1.06 eV, and can move both band edges.", "Another cut of this face gives 0.88 J/m²."]}, "run_times": {"this_property": ["The learned potential PET-OMat, first guess at the structure, which DFT may not use (10 atoms): 8 s on 4 vCPUs (Intel Xeon).", "The learned potential PET-OMat, screening and relaxations of candidate slabs, 3 runs (at most 128 atoms): from 67 s (1 face) to 3.6 min (14 faces) on 16 vCPUs, summing to 6.5 min.", "r²SCAN+rVV10 single point (20 atoms, 20 k-points, cell with vacuum): 13 s on 16 vCPUs (AMD EPYC).", "r²SCAN+rVV10 single point, 6 runs: from 10 s (10 atoms, 60 k-points) to 61 s (20 atoms, 35 k-points, cell with vacuum) on 4 vCPUs, summing to 2.5 min.", "r²SCAN+rVV10 relaxation in a fixed cell, 3 runs (cell with vacuum, 4 steps): from 22 s (10 atoms, 12 k-points) to 67 s (20 atoms, 24 k-points) on 4 vCPUs (Intel Xeon 6975P-C), summing to 1.9 min.", "r²SCAN+rVV10 single point with band energies, 2 runs: 14 s (10 atoms, 64 k-points, bands at 1 k-point) and 82 s (20 atoms, 35 k-points, bands at 26 k-points, cell with vacuum) on 4 vCPUs (Intel Xeon 6975P-C).", "r²SCAN+rVV10 single point with band energies, 3 runs (cell with vacuum): from 33 s (20 atoms, 35 k-points, bands at 26 k-points) to 17 min (80 atoms, 35 k-points, bands at 17 k-points) on 16 vCPUs (Intel Xeon), summing to 24 min.", "HSE06 single point with band energies (10 atoms, 64 k-points, bands at 5 k-points): 39 s on 16 vCPUs (AMD EPYC).", "r²SCAN+rVV10 single point, 4 runs (10 atoms): from 12 s (12 k-points, cell with vacuum) to 64 s (120 k-points) on 4 vCPUs (Intel Xeon), summing to 1.9 min.", "r²SCAN+rVV10 single point, 25 runs: from 15 s (20 atoms, 30 k-points) to 8.6 min (80 atoms, 35 k-points, cell with vacuum) on 16 vCPUs (Intel Xeon), summing to 74 min.", "HSE06 single point, 6 runs (cell with vacuum): from 14 s (10 atoms, 12 k-points) to 22 min (60 atoms, 6 k-points) on 16 vCPUs (Intel Xeon), summing to 39 min.", "r²SCAN+rVV10 relaxation in a fixed cell, 12 runs (cell with vacuum): from 24 s (20 atoms, 24 k-points, 5 steps) to 38 min (80 atoms, 20 k-points, 20 steps) on 16 vCPUs (Intel Xeon), summing to 85 min.", "r²SCAN+rVV10 single point with band energies (10 atoms, 25 k-points, bands at 1 k-point): 6 s on 4 vCPUs (Intel Xeon 6975P-C).", "Together these used 62 vCPU-hours.", "These runs were for 7 cuts of its faces together."]}}